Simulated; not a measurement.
{"formula": "Ni3GeAs", "space_group": "Pmmn", "property": "electric field gradients and quadrupole couplings", "method": {"name": "r²SCAN", "program": "our DFT code", "known_error": "In our tests on 74 crystals, 83 quadrupole couplings of various elements lay typically 10% from the measured ones, and within 25% four times in five, though small ones can be far off."}, "notes": ["The gradients are for atoms at rest. Vzz is the tensor's principal value of largest size. A coupling is the size of eQVzz/h, for the isotope's tabulated quadrupole moment Q (Stone, IAEA, INDC(NDS)-0833, 2021). A site's number counts its element's sites in the structure's order."], "caution": "Some of these results are doubtful; see the notes after them.", "values": {"sites": {"Ni1": {"Vzz_1e21_V_per_m2": -1.64, "asymmetry": 0.98, "isotope": "61Ni", "quadrupole_coupling_size_MHz": 6.4, "highest_NQR_line_MHz": 3.68}, "Ni2": {"Vzz_1e21_V_per_m2": -2.41, "asymmetry": 0.02, "isotope": "61Ni", "quadrupole_coupling_size_MHz": 9.45, "highest_NQR_line_MHz": 4.73}, "Ge": {"Vzz_1e21_V_per_m2": -11.4, "asymmetry": 0.31, "isotope": "73Ge", "quadrupole_coupling_size_MHz": 54.2, "highest_NQR_line_MHz": 8.96}, "As": {"Vzz_1e21_V_per_m2": -8.44, "asymmetry": 0.39, "Vzz_axis": "along c (towards a neighbouring Ni)", "isotope": "75As", "quadrupole_coupling_size_MHz": 63.5, "highest_NQR_line_MHz": 32.5}}}, "structure": {"origin_choice": 2, "cell": {"a": 3.764, "b": 5.035, "c": 6.651}, "sites": [["Ni", "2a", 0.25, 0.25, 0.0803], ["Ni", "4e", 0.25, 0.4995, 0.7273], ["Ge", "2b", 0.25, 0.75, 0.12], ["As", "2a", 0.25, 0.25, 0.4264]], "relaxed_in": "r²SCAN", "starting_structure": "a calculated one from the Alexandria database"}, "ground_state": {"method": "r²SCAN", "program": "our DFT code", "energy_above_hull_meV_per_atom": 59, "magnetic_order": "none"}, "notes_on_the_results": {"notes": ["By Löwdin's projections, As's p orbital along the axis of Vzz holds 1.30 electrons, and the two across it 1.21 each on average. These counts move charge from anions to cations, so they compare only between sites with like neighbours, and to about 0.03 electron. In our tests an imbalance of under 0.2 electron followed the gradient poorly.", "The gradient at Ni1 and Ni2 is less sure than the known error says. In our repeats of gradients over 0.3 × 10²¹ V/m² that passed our other checks, our DFT code's and VASP's sizes differed by over a quarter at 17 of 48 sites of Ni and 12 of 44 of Ir, against 4% of all others.", "At Ni1, Ni2 and Ge, a coarser mesh of k-points may change the gradient by up to a quarter, or by 0.04 × 10²¹ V/m² where it is small.", "Where the asymmetry is near 1, Vzz's sign and axis say little."]}, "run_times": {"this_property": ["Our DFT code, r²SCAN single point with electric field gradients, 2 runs (10 atoms): 26 s (1,512 k-points) and 57 s (3,072 k-points) on 16 vCPUs (Intel Xeon).", "Our DFT code, r²SCAN single point (10 atoms, 700 k-points): 70 s on 4 vCPUs (Intel Xeon).", "Together these used 27 vCPU-minutes."]}}